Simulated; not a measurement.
{"material": "amorphous SiO₂/largely crystalline HfO₂ with an oxide layer of 75% P and 25% Pr", "family": "dipole layers between amorphous silica and largely crystalline hafnia", "design": {"dopant": "P", "codopant": "Pr", "share": 25}, "added_cations_1e14_per_cm2": {"P": 5.44, "Pr": 1.81}, "method": "Learned potentials made this structure. NEP89 quenched the two films, and PET-MAD relaxed them, and then, with every mass set to 25 u, melted the middle of the stack at 5000 K, held it at 3200 K for 4.5 ps, cooled it to 1400 K in 9 ps and then to 100 K, and relaxed it. r²SCAN in our DFT code at 500 eV (PAW, Γ point, dipole correction) then relaxed it for up to 12 steps, towards 0.12 eV/Å. Atoms tagged 0 stayed where the potentials put them, and those tagged 2 moved as one body. The undoped stacks' and crystalline oxides' values were calculated beforehand in our DFT code, with the same PAW files. A threshold shift is the vacuum step of a blank, which is the same stack with a layer of HfO₂, less this stack's. The learned potential is poor for open 4f shells, so it melted La in place of Pr, and only the DFT relaxation tells the two apart. There Pr is trivalent, with its 4f electrons held in the core, so their levels are left out of the gap. In trials with P alone, no chain of bonds joined the silica to the hafnia in 3 of 16 cells. The shift of such a cell is that of two separate faces with the oxide between them, and not of a bonded gate stack.", "check_against_measurements": "This method missed its check: for six elements, differences between mean shifts were 0.32 V off, where 0.25 was allowed and predicting no change gives 0.44. That supports a large change's direction, and not its size. The other quantities are unchecked. No measured shift was compared for P. No measured shift was compared for Pr.", "limits": "There is no silicon channel, gate metal or fixed charge, and the layer was put at the interface by hand. The potentials have no explicit long-range electrostatics. PET-MAD's energies favour large dipoles more than r²SCAN's do, so it probably exaggerates differences between layers. The slab's free faces can set its gap. The melt's height is fixed by an assumed volume for each oxide, which the added thickness mostly repeats.", "note": "This is one small glass. Its step scatters from glass to glass by 0.6 to 1.2 V, depending on the layer, so only the mean of many is a prediction. A state's shares are as our DFT code divides it among the atoms, and another division would give other shares.", "caution": "Some of these results are doubtful; see the notes after them.", "zero_of_the_shifts": "The blank only adds HfO₂ to HfO₂, which should shift nothing, yet its vacuum step lies 0.26 ± 0.05 V from that of the stack with no layer, for an unknown cause. So the zero of these shifts is unsure by about that much, and those from the blank were mostly more negative than the measured ones.", "threshold_shift_of_all_cells_V": {"mean": -0.481, "standard_error": 0.098, "cells": 127, "mean_from_the_stack_with_no_layer": -0.208}, "r2SCAN": {"vacuum_step_hafnia_less_silica_eV": -2.009, "slab_gap_eV": 3.587, "highest_filled_state_shares": {"Si": 0.04, "O": 0.95, "Hf": 0.0, "P": 0.0, "Pr": 0.01}, "lowest_empty_state_shares": {"Si": 0.0, "O": 0.4, "Hf": 0.6, "P": 0.0, "Pr": 0.0}, "threshold_shift_V": 0.176, "largest_force_left_eV_per_angstrom": 0.12, "dopants": {"P": {"effective_coordination_number": 3.95, "oxygen_bond_angstrom": 1.539, "share_of_its_oxygens_on_Si": 0.08, "share_of_its_oxygens_on_Hf": 0.75}, "Pr": {"effective_coordination_number": 5.38, "oxygen_bond_angstrom": 2.398, "share_of_its_oxygens_on_Si": 0.36, "share_of_its_oxygens_on_Hf": 0.36}}, "Si_O_Si_bridges": 45, "oxygens_on_one_Si": 6, "O_O_bonds": 0}, "structure_from_the_learned_potentials": {"cell_angstrom": [10.5, 10.5, 30.0], "elements": "Si O O O O Si O Si O O O O O O O O Si O O O O Si Si O Si Si Si Si O O O O O O O O O Si O O O Si Si O O O Si O Si Si Si Si O O Si O O O O O O O Si Si O O Si Si O Si O O Hf O O O Hf O O Hf O Hf Hf Hf O O O Hf Hf Hf O O O O O O O O O O O Hf O Hf Hf O O O Hf Hf O Hf O Hf O O O O O Hf Hf O O O O O Hf O O O O Hf Hf O Hf O O O O O O O Hf Hf O O P P O P O O O P O O P O O Pr O P O O O O O O O Pr", "tags": "11111001100110100000000001110111011111111100100110011011011010110000000121211111112121121212121212212222112111111121222221222111221221112222122211111111111111111111111111", "positions_angstrom": [[1.566, 9.499, 11.291], [6.361, 3.557, 11.324], [7.975, 9.86, 12.806], [3.738, 5.48, 10.748], [4.086, 0.33, 10.153], [8.188, 0.898, 6.743], [1.486, 5.811, 5.094], [3.609, 1.149, 11.458], [2.136, 7.909, 11.275], [5.612, 6.841, 7.091], [10.018, 4.666, 8.353], [8.695, 3.552, 10.315], [7.558, 4.994, 14.525], [2.063, 1.444, 7.714], [8.72, 9.015, 10.296], [3.98, 1.221, 5.765], [5.26, 0.381, 6.336], [0.76, 6.857, 7.409], [5.217, 0.581, 7.937], [10.128, 4.132, 5.847], [8.543, 2.496, 7.07], [6.962, 6.324, 7.889], [1.515, 7.2, 6.003], [6.756, 0.891, 5.931], [4.861, 9.972, 9.045], [2.28, 6.284, 10.989], [9.63, 2.252, 10.597], [7.85, 3.417, 14.713], [9.312, 0.175, 5.769], [3.017, 2.686, 11.167], [7.944, 5.577, 11.908], [1.953, 5.154, 12.2], [3.102, 7.544, 6.217], [0.077, 9.549, 11.913], [4.942, 1.442, 12.369], [9.403, 0.964, 16.197], [6.23, 9.395, 9.67], [0.106, 2.303, 13.482], [1.516, 10.173, 9.813], [0.009, 1.795, 9.288], [6.898, 5.44, 9.371], [5.645, 2.901, 12.634], [1.259, 4.335, 5.807], [4.125, 8.691, 8.352], [1.387, 5.896, 9.705], [7.865, 5.227, 7.024], [2.407, 1.551, 6.084], [7.225, 7.396, 13.851], [8.063, 6.13, 13.445], [0.943, 5.465, 8.23], [9.067, 4.085, 7.102], [7.715, 9.153, 9.06], [6.675, 2.654, 13.88], [0.387, 9.993, 7.633], [8.995, 9.954, 11.602], [9.315, 3.069, 14.118], [1.448, 0.438, 5.388], [8.768, 0.976, 11.025], [4.406, 3.935, 12.919], [7.754, 7.709, 8.322], [0.114, 2.513, 11.884], [8.077, 10.421, 8.088], [7.465, 4.589, 10.676], [3.282, 4.222, 11.774], [0.643, 8.482, 5.451], [5.111, 9.277, 6.012], [0.287, 9.986, 6.01], [4.492, 8.036, 6.895], [2.027, 2.975, 5.35], [0.948, 0.635, 8.634], [1.867, 4.512, 7.31], [1.518, 2.742, 14.105], [8.402, 9.718, 23.367], [5.963, 2.171, 20.622], [4.521, 9.712, 24.854], [8.576, 2.54, 21.289], [4.314, 1.014, 20.534], [3.717, 9.846, 16.534], [0.684, 3.105, 20.779], [5.331, 7.969, 20.869], [6.713, 7.822, 19.341], [10.016, 8.303, 20.752], [0.567, 0.957, 24.464], [2.339, 3.349, 15.769], [7.286, 0.97, 23.084], [9.421, 4.406, 18.357], [0.527, 10.066, 20.744], [5.818, 0.964, 24.478], [2.482, 4.447, 20.606], [3.159, 6.202, 23.373], [5.808, 10.038, 20.836], [1.712, 9.704, 24.892], [9.133, 6.343, 21.16], [4.521, 6.206, 24.855], [3.103, 6.068, 21.404], [1.713, 6.202, 24.892], [4.353, 0.858, 18.518], [6.966, 6.218, 24.906], [1.716, 2.703, 24.891], [0.786, 3.105, 17.093], [4.571, 4.462, 22.89], [0.569, 7.955, 24.469], [4.567, 0.96, 22.892], [0.568, 4.455, 24.468], [10.352, 1.349, 20.924], [10.41, 0.732, 13.951], [4.524, 2.714, 24.847], [5.774, 0.684, 16.353], [9.444, 2.481, 17.471], [0.677, 5.383, 17.684], [0.846, 5.266, 19.692], [2.079, 8.56, 16.675], [6.038, 6.26, 21.382], [9.462, 4.498, 20.496], [9.814, 0.969, 22.881], [7.904, 3.279, 16.346], [9.818, 7.963, 22.885], [4.571, 7.954, 22.895], [9.771, 9.718, 24.838], [5.818, 4.464, 24.48], [8.404, 6.218, 23.373], [3.819, 4.711, 15.396], [7.289, 7.966, 23.088], [6.967, 2.716, 24.9], [6.964, 9.716, 24.897], [3.151, 9.701, 21.024], [5.807, 4.378, 20.885], [8.534, 9.858, 21.26], [2.04, 0.955, 23.076], [9.772, 6.213, 24.846], [4.274, 4.362, 19.74], [8.402, 2.719, 23.369], [3.157, 9.706, 23.375], [9.322, 9.27, 15.118], [7.407, 0.765, 20.345], [1.443, 7.813, 20.409], [9.816, 4.466, 22.884], [2.045, 7.953, 23.083], [7.289, 4.471, 23.089], [2.041, 4.454, 23.078], [3.197, 2.531, 21.261], [9.774, 2.714, 24.841], [5.82, 7.962, 24.482], [3.157, 2.706, 23.37], [1.004, 5.153, 15.4], [3.495, 7.071, 16.333], [2.553, 8.717, 19.885], [10.188, 10.469, 15.303], [1.121, 7.245, 17.744], [4.385, 0.67, 16.932], [7.428, 8.179, 17.029], [9.083, 8.344, 18.932], [9.214, 1.457, 19.179], [0.079, 6.367, 15.091], [2.729, 4.898, 17.498], [1.033, 10.191, 15.952], [3.863, 5.627, 16.636], [2.548, 0.066, 12.116], [3.815, 7.864, 19.569], [7.034, 9.441, 14.767], [2.17, 9.478, 18.637], [7.643, 8.683, 18.449], [7.447, 4.55, 19.781], [3.508, 1.861, 16.397], [0.944, 7.61, 15.07], [9.727, 6.25, 13.79], [5.214, 5.545, 17.304], [9.613, 6.223, 16.322], [7.36, 10.18, 18.613], [7.461, 5.638, 17.485]]}, "structure_after_r2SCAN": {"cell_angstrom": [10.5, 10.5, 30.0], "elements": "Si O O O O Si O Si O O O O O O O O Si O O O O Si Si O Si Si Si Si O O O O O O O O O Si O O O Si Si O O O Si O Si Si Si Si O O Si O O O O O O O Si Si O O Si Si O Si O O Hf O O O Hf O O Hf O Hf Hf Hf O O O Hf Hf Hf O O O O O O O O O O O Hf O Hf Hf O O O Hf Hf O Hf O Hf O O O O O Hf Hf O O O O O Hf O O O O Hf Hf O Hf O O O O O O O Hf Hf O O P P O P O O O P O O P O O Pr O P O O O O O O O Pr", "tags": "11111001100110100000000001110111011111111100100110011011011010110000000121211111112121121212121212212222112111111121222221222111221221112222122211111111111111111111111111", "positions_angstrom": [[1.542, 9.48, 11.299], [6.226, 3.503, 11.168], [7.894, 9.929, 12.644], [3.713, 5.46, 10.71], [4.055, 0.308, 10.144], [8.188, 0.898, 6.743], [1.486, 5.811, 5.094], [3.564, 1.126, 11.439], [2.136, 7.903, 11.27], [5.612, 6.841, 7.091], [10.018, 4.666, 8.353], [8.545, 3.52, 10.143], [7.45, 5.14, 14.42], [2.063, 1.444, 7.714], [8.757, 9.012, 10.248], [3.98, 1.221, 5.765], [5.26, 0.381, 6.336], [0.76, 6.857, 7.409], [5.217, 0.581, 7.937], [10.128, 4.132, 5.847], [8.543, 2.496, 7.07], [6.962, 6.324, 7.889], [1.515, 7.2, 6.003], [6.756, 0.891, 5.931], [4.861, 9.972, 9.045], [2.272, 6.282, 10.976], [9.581, 2.308, 10.451], [7.794, 3.561, 14.547], [9.312, 0.175, 5.769], [2.974, 2.66, 11.128], [7.795, 5.527, 11.796], [1.935, 5.15, 12.175], [3.102, 7.544, 6.217], [0.055, 9.509, 11.917], [4.899, 1.412, 12.354], [9.434, 1.213, 15.948], [6.234, 9.403, 9.673], [0.013, 2.496, 13.282], [1.481, 10.206, 9.843], [-0.008, 1.832, 9.183], [6.78, 5.441, 9.31], [5.589, 2.886, 12.526], [1.259, 4.335, 5.807], [4.125, 8.691, 8.352], [1.378, 5.904, 9.697], [7.865, 5.227, 7.024], [2.407, 1.551, 6.084], [7.019, 7.475, 13.611], [7.899, 6.233, 13.257], [0.943, 5.465, 8.23], [9.067, 4.085, 7.102], [7.713, 9.154, 9.047], [6.682, 2.728, 13.719], [0.387, 9.993, 7.633], [9.007, 9.976, 11.534], [9.281, 3.317, 13.966], [1.448, 0.438, 5.388], [8.834, 0.993, 10.947], [4.36, 3.906, 12.862], [7.754, 7.709, 8.322], [0.04, 2.746, 11.697], [8.077, 10.421, 8.088], [7.338, 4.546, 10.563], [3.239, 4.204, 11.721], [0.643, 8.482, 5.451], [5.111, 9.277, 6.012], [0.287, 9.986, 6.01], [4.492, 8.036, 6.895], [2.027, 2.975, 5.35], [0.948, 0.635, 8.634], [1.867, 4.512, 7.31], [1.438, 2.837, 13.927], [8.273, 9.906, 23.004], [5.848, 2.344, 20.276], [4.392, 9.899, 24.49], [8.458, 2.73, 20.936], [4.203, 1.196, 20.192], [3.634, 10.048, 16.197], [0.574, 3.282, 20.4], [5.134, 8.136, 20.48], [6.556, 8.001, 19.005], [9.895, 8.485, 20.4], [0.438, 1.144, 24.1], [2.291, 3.565, 15.517], [7.158, 1.157, 22.72], [9.331, 4.636, 18.031], [0.409, 10.246, 20.438], [5.69, 1.152, 24.114], [2.373, 4.643, 20.233], [3.03, 6.39, 23.009], [5.683, 10.208, 20.49], [1.584, 9.892, 24.528], [8.982, 6.528, 20.818], [4.393, 6.394, 24.491], [3.0, 6.274, 21.028], [1.585, 6.389, 24.528], [4.284, 1.032, 18.179], [6.838, 6.406, 24.542], [1.588, 2.891, 24.527], [0.776, 3.342, 16.881], [4.443, 4.65, 22.526], [0.441, 8.143, 24.105], [4.439, 1.147, 22.528], [0.44, 4.642, 24.104], [10.236, 1.532, 20.571], [10.202, 0.917, 13.642], [4.396, 2.902, 24.483], [5.705, 0.852, 16.017], [9.421, 2.702, 17.216], [0.586, 5.622, 17.372], [0.719, 5.491, 19.388], [1.996, 8.768, 16.302], [5.873, 6.445, 21.01], [9.335, 4.696, 20.154], [9.686, 1.156, 22.517], [7.805, 3.409, 16.17], [9.69, 8.151, 22.521], [4.443, 8.142, 22.532], [9.643, 9.906, 24.475], [5.689, 4.652, 24.116], [8.276, 6.406, 23.009], [3.737, 4.944, 15.093], [7.161, 8.154, 22.724], [6.838, 2.903, 24.536], [6.835, 9.903, 24.533], [3.042, 9.864, 20.653], [5.69, 4.554, 20.524], [8.421, 10.038, 20.898], [1.912, 1.142, 22.712], [9.644, 6.4, 24.482], [4.165, 4.526, 19.373], [8.274, 2.906, 23.005], [3.029, 9.893, 23.011], [9.167, 9.492, 14.964], [7.287, 0.929, 19.988], [1.317, 8.019, 20.025], [9.687, 4.654, 22.52], [1.916, 8.141, 22.719], [7.16, 4.659, 22.725], [1.912, 4.642, 22.714], [3.08, 2.718, 20.904], [9.646, 2.902, 24.477], [5.691, 8.149, 24.118], [3.028, 2.894, 23.006], [0.879, 5.342, 15.094], [3.426, 7.31, 15.956], [2.408, 8.933, 19.48], [10.081, 10.666, 15.018], [1.064, 7.477, 17.408], [4.318, 0.858, 16.599], [7.278, 8.304, 16.704], [8.939, 8.473, 18.591], [9.107, 1.619, 18.845], [-0.035, 6.562, 14.788], [2.641, 5.178, 17.184], [0.977, 10.372, 15.533], [3.787, 5.877, 16.313], [2.532, 0.038, 12.125], [3.657, 8.082, 19.118], [6.868, 9.538, 14.539], [2.015, 9.745, 18.27], [7.503, 8.831, 18.114], [7.325, 4.737, 19.419], [3.47, 2.072, 16.087], [0.832, 7.799, 14.714], [9.565, 6.425, 13.524], [5.126, 5.8, 16.994], [9.522, 6.456, 16.039], [7.254, 10.331, 18.261], [7.38, 5.804, 17.125]]}, "notes_on_the_results": {"known_limit": "Where our DFT code holds a lanthanide's 4f shell in the core, it uses pslibrary's PAW files with an added f projector. That projector was set by agreement with VASP, so a repeat in VASP isn't wholly independent. "}, "run_times": ["melt and quench of 2 cells with the learned potential PET-MAD, 64 runs (170 atoms): 2,153 to 7,219 s each on 4 vCPUs (AMD EPYC, Intel Xeon).", "r²SCAN relaxation in our DFT code, 128 runs (170 atoms): 154 to 1,458 s each on 16 vCPUs (AMD EPYC, Intel Xeon).", "HSE06 single point in our DFT code, 4 runs (170 atoms): 589 to 889 s each on 16 vCPUs (AMD EPYC, Intel Xeon)."]}